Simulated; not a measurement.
{"formula": "Sc2Se2S", "space_group": "Immm", "property": "refractive index and optical absorption", "method": {"name": "r²SCAN by independent particles, moved to HSE06's gap, without excitons, local fields, phonons or spin–orbit coupling", "program": "dft", "known_error": "In our tests on 54 crystals with direct gaps over 1.2 eV, it missed the refractive index measured below the gap by 3% on average, while Abbe numbers were about a quarter too high, and absorption near the edge was often only half the measured."}, "notes": ["The onsets share the error of HSE06's gap. In our tests on 150 semiconductors to which it gave 1 to 4 eV, HSE06 missed the measured gap by 0.3 eV on average, and was up to about 1 eV too narrow in ionic ones."], "caution": "Some of these results are doubtful; see the notes after them.", "structure": {"cell": {"a": 3.731, "b": 5.397, "c": 11.519}, "sites": [["Sc", "4i", 0, 0, 0.1571], ["Se", "4j", 0.5, 0, 0.3235], ["S", "2b", 0, 0.5, 0.5]], "relaxed_in": "r²SCAN", "starting_structure": "a calculated one from the Alexandria database"}, "values": {"refractive_index_at_long_wavelengths": 2.81, "electronic_permittivity": 7.88, "refractive_index_at_589_nm": 3.22, "refractive_index_at_589_nm_by_polarisation": {"along a": 3.3, "along b": 3.2, "along c": 3.19}, "birefringence_at_long_wavelengths": 0.116, "birefringence_at_589_nm": 0.104, "abbe_number": null, "onset_of_direct_absorption_at_1_per_μm_eV": 1.9, "onset_above_band_gap_eV": 0.69, "onset_of_direct_absorption_at_10_per_μm_eV": 2.47, "direct_absorption_at_589_nm_per_μm": 3.9, "efficiency_of_an_ideal_solar_cell_0.5_μm_thick_by_direct_absorption_percent": 13.9}, "ground_state": {"method": "r²SCAN", "program": "dft", "energy_above_hull_meV_per_atom": 35, "magnetic_order": "none"}, "notes_on_the_results": {"notes": ["Every transition is moved up by 0.54 eV, which makes the least direct gap 1.87 eV, as in HSE06. The band gap in HSE06 is 1.21 eV, and without phonons nothing is absorbed between the two.", "The transition across r²SCAN's least direct gap, at Γ, is allowed: its Kane energy 2|p|²/m is 1.01 eV, as a mean over polarisations (3.0 along a, 0.00 along b and 0.00 along c).", "Some polarisation reaches 1 per μm at 1.87 eV, and at 2.49 eV all of them do, a spread of 0.62 eV. By axis, it is first reached at 1.87 eV along a, 2.49 eV along b and 2.29 eV along c.", "Up to 9 eV, the mean ε₂, smoothed, has a peak of 13 at 3.8 eV.", "Light of 589 nm lies above the direct gap, so the index there is the real part of a complex one, which we haven't tested and which can change fast with the wavelength. The mean index rises by 0.1522 from 656 to 486 nm, for an Abbe number of 14.6, which doesn't count, since the crystal absorbs at or near those wavelengths.", "Sunlight (AM1.5G) offers 39.5 mA/cm² above the band gap of 1.21 eV, of which a film 500 nm thick on a mirror, with no reflection at its front, absorbs 16.9 by direct transitions. With only the radiative loss of a perfect absorber with that gap, a film's efficiency would be 13.9%. With so indirect a gap a real film also absorbs with a phonon's help, as silicon does, and could be far more efficient.", "Spin–orbit coupling, which is left out, narrows the band gap by 0.06 eV, and may move the onsets by as much.", "The remaining notes are on the crystal's structure and ground state.", "At its size, the gap in r²SCAN is typically 20 to 40% too narrow, by our tests, and can be under half the real one."]}, "run_times": {"this_property": ["HSE06 single point with band energies (5 atoms, 135 k-points, bands at 5 k-points): 16 s on 16 vCPUs (AMD EPYC).", "r²SCAN single point with independent-particle optics, 2 runs (5 atoms, 320 k-points): 12 s (1 k-point for the optics, 19 empty bands) and 2.5 min (33 empty bands) on 4 vCPUs (AMD EPYC).", "Together these used 15 vCPU-minutes."]}}